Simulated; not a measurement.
{"material": "amorphous Zr₀.₈Y₀.₂O₁.₉ on Ge", "family": "amorphous insulators on silicon, germanium and other cubic channels", "design": {"channel": "Ge", "host": "Zr", "guest": "Y", "share": 0.2, "nitrogen": 0}, "what": "one periodic stack of amorphous Zr₀.₈Y₀.₂O₁.₉ and Ge(001), with two interfaces", "formula": "Y8Zr32Ge88O92", "method": "A stack is periodic, with two abrupt interfaces on Ge(001), and has no native oxide, interlayer, hydrogen or fixed charge. The insulator has just enough extra anions to take the electrons of the faces' cut bonds. The insulator was melted and quenched between the faces by the learned potential PET-MAD, with every mass set to 25 u, under restraints that keep the channel whole, its back bonds free of anions, the anions apart and the film unpolarised. Then r²SCAN relaxed it for up to about eight steps at one k-point, with the channel's inner planes held, and lined up the two sides by the potentials at their atoms. The insulator's edges are medians over 6 cells of the glass alone, which PET-MAD quenched and r²SCAN relaxed. They are from PBE0 with 1/ε∞ of exact exchange, in one snapshot of PET-MAD's zero-point and 300 K vibrations. The channel's edges are HSE06's at r²SCAN's lattice, with the valence edge raised as spin–orbit coupling raises r²SCAN's. The code is our DFT code, but for the channel's lattice and spin–orbit shift and the glass's ε∞, which are VASP's.", "check_against_measurements": {"summary": "This method failed its check, against internal photoemission from one group on 12 channels and photoemission from seven groups on silicon. Between channels, a change in the insulator's conduction edge over the channel's valence edge was 0.68 eV off (root mean square), where 0.5 was allowed and predicting no change gives 0.70. A change of insulator was 0.69 eV off for electrons, against 0.64, and 0.87 for holes, against 0.92. Without silica, both were about twice as far off as predicting no change. Against internal photoemission, the conduction edges of insulators other than silica lay 0.5 eV too low on silicon, on average, and 0.5 eV too high on germanium. Barriers for holes were 0.7 eV too high on average, and Al₂O₃'s and HfO₂'s on silicon 0.9 to 2.3 eV too high. Nine of the alloy channels weren't compared, SiGe among them. The channel's gap, which the barrier for electrons subtracts, is unchecked, as are the density, the permittivity and the bonds.", "properties": {}}, "caveats": ["The potential feels no long-range field, and it sets where the ions near the interface end up, and so the interface's dipole. Melting eight pairs again in r²SCAN moved their mean barriers by up to 0.7 eV, and the standard errors leave that out.", "A stack has a gap if r²SCAN gives it over 0.3 eV at its one k-point. The others are averaged in, and the mean is unsound if they are the majority.", "By our own rule, a cell is partly crystallised if its cations' strongest Bragg peak is over half a perfect crystal's. Glassy ones have 0.15 to 0.4 of it, and some lie between.", "The hybrid's gaps of these glasses can miss those of real films by about 2 eV either way. Silica's is 9.9 eV against a measured 8.9 (Afanas'ev and Stesmans, 2000)."], "this_stack": {"electron_barrier_ev": 2.453, "hole_barrier_ev": 2.523, "r2scan_gap_at_one_k_point_ev": 0.871}, "mean_of_all_stacks": {"electron_barrier_ev": 2.213, "hole_barrier_ev": 2.762, "percent_with_a_gap": 100.0}, "partly_crystallised": false, "strongest_bragg_peak_of_the_cations": 0.268, "mean_atom_of_the_channel_faces": {"bonds_to_insulator_anions": 2.0, "bonds_to_insulator_cations": 0.0, "bonds_along_the_face": 0.0, "share_with_under_four_bonds": 0.0}, "largest_force_left_ev_angstrom": 0.062, "quench_ps": 13.8, "structure_from_learned_potential": {"lattice_angstrom": [[11.361, 0.0, 0.0], [0.0, 11.361, 0.0], [0.0, 0.0, 31.059]], "sites_fractional": [["Ge", 0.9678, 0.9777, 0.4596], ["Ge", 0.2864, 0.2713, 0.467], ["Ge", 0.0334, 0.5204, 0.4567], ["Ge", 0.2426, 0.7291, 0.4601], ["Ge", 0.5243, 0.0294, 0.4492], ["Ge", 0.744, 0.2334, 0.4657], ["Ge", 0.4892, 0.4929, 0.4642], ["Ge", 0.7404, 0.7732, 0.4515], ["Ge", 0.1407, 0.3727, 0.4151], ["Ge", 0.3801, 0.1454, 0.4112], ["Ge", 0.1273, 0.8752, 0.4171], ["Ge", 0.3793, 0.6228, 0.4129], ["Ge", 0.6272, 0.3734, 0.4185], ["Ge", 0.8775, 0.1315, 0.4137], ["Ge", 0.6213, 0.8854, 0.4027], ["Ge", 0.8751, 0.6252, 0.4161], ["Ge", 0.0067, 0.2541, 0.3686], ["Ge", 0.2514, 0.005, 0.3697], ["Ge", 0.0007, 0.7518, 0.3685], ["Ge", 0.2545, 0.4995, 0.3665], ["Ge", 0.5072, 0.2598, 0.3658], ["Ge", 0.7577, 0.0087, 0.3642], ["Ge", 0.4968, 0.7482, 0.365], ["Ge", 0.7499, 0.4992, 0.3699], ["Ge", 0.125, 0.125, 0.3201], ["Ge", 0.375, 0.375, 0.3201], ["Ge", 0.125, 0.625, 0.3201], ["Ge", 0.375, 0.875, 0.3201], ["Ge", 0.625, 0.125, 0.3201], ["Ge", 0.875, 0.375, 0.3201], ["Ge", 0.625, 0.625, 0.3201], ["Ge", 0.875, 0.875, 0.3201], ["Ge", 0.0, 0.0, 0.2743], ["Ge", 0.25, 0.25, 0.2743], ["Ge", 0.0, 0.5, 0.2743], ["Ge", 0.25, 0.75, 0.2743], ["Ge", 0.5, 0.0, 0.2743], ["Ge", 0.75, 0.25, 0.2743], ["Ge", 0.5, 0.5, 0.2743], ["Ge", 0.75, 0.75, 0.2743], ["Ge", 0.125, 0.375, 0.2286], ["Ge", 0.375, 0.125, 0.2286], ["Ge", 0.125, 0.875, 0.2286], ["Ge", 0.375, 0.625, 0.2286], ["Ge", 0.625, 0.375, 0.2286], ["Ge", 0.875, 0.125, 0.2286], ["Ge", 0.625, 0.875, 0.2286], ["Ge", 0.875, 0.625, 0.2286], ["Ge", 0.0, 0.25, 0.1829], ["Ge", 0.25, 0.0, 0.1829], ["Ge", 0.0, 0.75, 0.1829], ["Ge", 0.25, 0.5, 0.1829], ["Ge", 0.5, 0.25, 0.1829], ["Ge", 0.75, 0.0, 0.1829], ["Ge", 0.5, 0.75, 0.1829], ["Ge", 0.75, 0.5, 0.1829], ["Ge", 0.125, 0.125, 0.1372], ["Ge", 0.375, 0.375, 0.1372], ["Ge", 0.125, 0.625, 0.1372], ["Ge", 0.375, 0.875, 0.1372], ["Ge", 0.625, 0.125, 0.1372], ["Ge", 0.875, 0.375, 0.1372], ["Ge", 0.625, 0.625, 0.1372], ["Ge", 0.875, 0.875, 0.1372], ["Ge", 0.9998, 0.9974, 0.0871], ["Ge", 0.2572, 0.2451, 0.0903], ["Ge", 0.0031, 0.4951, 0.0908], ["Ge", 0.2437, 0.7613, 0.0914], ["Ge", 0.502, 0.9971, 0.0897], ["Ge", 0.7543, 0.2459, 0.0887], ["Ge", 0.5002, 0.4954, 0.0923], ["Ge", 0.7561, 0.7507, 0.091], ["Ge", 0.1301, 0.3679, 0.046], ["Ge", 0.3823, 0.1227, 0.0419], ["Ge", 0.1283, 0.8773, 0.0371], ["Ge", 0.3783, 0.6364, 0.0537], ["Ge", 0.616, 0.3623, 0.045], ["Ge", 0.8773, 0.1204, 0.0388], ["Ge", 0.6365, 0.8782, 0.0452], ["Ge", 0.8843, 0.6265, 0.0452], ["Ge", 0.0258, 0.2331, 0.9953], ["Ge", 0.2434, 0.0244, 0.9921], ["Ge", 0.0329, 0.7129, 0.9924], ["Ge", 0.2558, 0.513, 0.0107], ["Ge", 0.5281, 0.2146, 0.9916], ["Ge", 0.7409, 0.0023, 0.9916], ["Ge", 0.5232, 0.7309, 0.0066], ["Ge", 0.7286, 0.5145, 0.0097], ["O", 0.3182, 0.7475, 0.5086], ["O", 0.4723, 0.8953, 0.7521], ["O", 0.3784, 0.3932, 0.4874], ["Zr", 0.7162, 0.4731, 0.6377], ["O", 0.9417, 0.4947, 0.8826], ["O", 0.4135, 0.8422, 0.6682], ["O", 0.4397, 0.9579, 0.488], ["O", 0.118, 0.6276, 0.7119], ["Zr", 0.8382, 0.1867, 0.8394], ["O", 0.9177, 0.8784, 0.8388], ["O", 0.4824, 0.7696, 0.9546], ["O", 0.3134, 0.9757, 0.9454], ["Zr", 0.1077, 0.2113, 0.7258], ["O", 0.1419, 0.1182, 0.7804], ["Zr", 0.8033, 0.9347, 0.7718], ["O", 0.7739, 0.8187, 0.564], ["O", 0.8814, 0.4912, 0.6144], ["O", 0.9887, 0.2923, 0.945], ["O", 0.5329, 0.5402, 0.516], ["O", 0.262, 0.1588, 0.8765], ["O", 0.1768, 0.8536, 0.6845], ["O", 0.372, 0.3839, 0.8545], ["O", 0.3124, 0.9134, 0.5822], ["O", 0.6374, 0.8164, 0.6708], ["O", 0.7964, 0.9245, 0.9475], ["Zr", 0.058, 0.9759, 0.8174], ["O", 0.8699, 0.7749, 0.7557], ["Zr", 0.9794, 0.0805, 0.5726], ["O", 0.549, 0.7453, 0.8627], ["O", 0.2212, 0.4857, 0.7868], ["O", 0.5062, 0.2389, 0.5626], ["Zr", 0.5256, 0.51, 0.7394], ["O", 0.6247, 0.6167, 0.9854], ["O", 0.6771, 0.1535, 0.8141], ["O", 0.6438, 0.7697, 0.498], ["O", 0.4548, 0.2121, 0.8025], ["O", 0.9042, 0.697, 0.6768], ["O", 0.3809, 0.5854, 0.8971], ["Zr", 0.028, 0.7959, 0.7153], ["Zr", 0.3244, 0.9967, 0.8806], ["O", 0.4637, 0.112, 0.723], ["Y", 0.0256, 0.471, 0.8104], ["O", 0.785, 0.5292, 0.5386], ["O", 0.224, 0.1717, 0.6742], ["Y", 0.271, 0.2663, 0.8102], ["O", 0.6736, 0.0048, 0.7339], ["O", 0.4461, 0.9796, 0.8349], ["O", 0.2605, 0.2995, 0.7386], ["Zr", 0.5245, 0.6883, 0.6424], ["O", 0.7398, 0.3092, 0.8752], ["Zr", 0.2416, 0.4889, 0.7212], ["O", 0.6297, 0.6698, 0.762], ["O", 0.8057, 0.2905, 0.5117], ["Zr", 0.7715, 0.4632, 0.905], ["O", 0.4231, 0.4017, 0.7005], ["Zr", 0.5398, 0.0619, 0.7858], ["O", 0.106, 0.6965, 0.6186], ["O", 0.1512, 0.5918, 0.8579], ["Zr", 0.4306, 0.8527, 0.54], ["Zr", 0.7149, 0.952, 0.5305], ["O", 0.5237, 0.7469, 0.5789], ["O", 0.6985, 0.0358, 0.6473], ["Zr", 0.9111, 0.4059, 0.5532], ["O", 0.0245, 0.3561, 0.7465], ["Zr", 0.3293, 0.5722, 0.8332], ["O", 0.5571, 0.5105, 0.6031], ["Zr", 0.3905, 0.4052, 0.9187], ["O", 0.3507, 0.6501, 0.6287], ["Y", 0.3373, 0.1244, 0.5753], ["O", 0.0816, 0.4397, 0.592], ["O", 0.6179, 0.5719, 0.6862], ["Zr", 0.0365, 0.5539, 0.6428], ["Zr", 0.6663, 0.6455, 0.5516], ["O", 0.3101, 0.2993, 0.6099], ["Y", 0.8528, 0.8026, 0.8983], ["O", 0.4655, 0.2564, 0.9425], ["O", 0.5793, 0.4658, 0.9016], ["O", 0.3579, 0.7293, 0.804], ["O", 0.2681, 0.1967, 0.5146], ["O", 0.7789, 0.0852, 0.563], ["Zr", 0.6285, 0.1526, 0.5977], ["O", 0.3746, 0.4648, 0.9801], ["O", 0.3718, 0.6166, 0.7248], ["Zr", 0.1066, 0.2331, 0.8986], ["O", 0.2005, 0.4, 0.9226], ["O", 0.7979, 0.4431, 0.9664], ["Zr", 0.3834, 0.2293, 0.6839], ["O", 0.1821, 0.9271, 0.8591], ["O", 0.9584, 0.2505, 0.5845], ["O", 0.6505, 0.0983, 0.4786], ["O", 0.8085, 0.2069, 0.7187], ["O", 0.9972, 0.0184, 0.5126], ["O", 0.1113, 0.858, 0.7689], ["Zr", 0.7865, 0.6333, 0.7292], ["Y", 0.5736, 0.3418, 0.8292], ["Zr", 0.5371, 0.7813, 0.8011], ["O", 0.9285, 0.9829, 0.6217], ["O", 0.634, 0.108, 0.974], ["O", 0.1464, 0.1209, 0.5903], ["O", 0.4764, 0.1119, 0.639], ["Y", 0.3074, 0.8017, 0.7379], ["O", 0.9901, 0.1211, 0.87], ["Y", 0.4311, 0.4117, 0.566], ["O", 0.8153, 0.4719, 0.6948], ["Zr", 0.8575, 0.0908, 0.6755], ["O", 0.9948, 0.7081, 0.9361], ["O", 0.004, 0.1967, 0.6689], ["Zr", 0.5509, 0.649, 0.9129], ["Zr", 0.0911, 0.5403, 0.9122], ["O", 0.4802, 0.5147, 0.8023], ["O", 0.1395, 0.1347, 0.9708], ["O", 0.1087, 0.3274, 0.8463], ["O", 0.8805, 0.3267, 0.8088], ["Zr", 0.2549, 0.7932, 0.6295], ["O", 0.6515, 0.3948, 0.7628], ["O", 0.9043, 0.0685, 0.7913], ["Zr", 0.5481, 0.9722, 0.6856], ["O", 0.6954, 0.2981, 0.6244], ["O", 0.1241, 0.6367, 0.4756], ["O", 0.8325, 0.8932, 0.4737], ["Y", 0.8021, 0.8261, 0.6334], ["O", 0.9132, 0.9509, 0.7083], ["O", 0.1437, 0.4211, 0.6704], ["Zr", 0.1248, 0.2826, 0.622], ["O", 0.8705, 0.5394, 0.7721], ["O", 0.6628, 0.9066, 0.8091], ["O", 0.5629, 0.9862, 0.5606], ["O", 0.7393, 0.6436, 0.9019], ["O", 0.0096, 0.4435, 0.5038], ["O", 0.1464, 0.5984, 0.9785], ["Zr", 0.8301, 0.3593, 0.7459], ["O", 0.7114, 0.6548, 0.6163]]}, "structure_after_r2scan": {"lattice_angstrom": [[11.361, 0.0, 0.0], [0.0, 11.361, 0.0], [0.0, 0.0, 31.059]], "sites_fractional": [["Ge", 0.9637, 0.9778, 0.4575], ["Ge", 0.2786, 0.2744, 0.465], ["Ge", 0.0266, 0.519, 0.4544], ["Ge", 0.2327, 0.7266, 0.4571], ["Ge", 0.5167, 0.0251, 0.4471], ["Ge", 0.7339, 0.2321, 0.4635], ["Ge", 0.484, 0.4921, 0.464], ["Ge", 0.7422, 0.7756, 0.4482], ["Ge", 0.1353, 0.3745, 0.4135], ["Ge", 0.375, 0.1452, 0.411], ["Ge", 0.1215, 0.8751, 0.4159], ["Ge", 0.3764, 0.6234, 0.4129], ["Ge", 0.6205, 0.373, 0.418], ["Ge", 0.8736, 0.1323, 0.4136], ["Ge", 0.619, 0.8852, 0.4011], ["Ge", 0.8707, 0.6235, 0.4148], ["Ge", 0.0041, 0.2524, 0.3674], ["Ge", 0.249, 0.0035, 0.3687], ["Ge", 0.9984, 0.7498, 0.3674], ["Ge", 0.2543, 0.4987, 0.3656], ["Ge", 0.504, 0.2577, 0.365], ["Ge", 0.7569, 0.0087, 0.3634], ["Ge", 0.4951, 0.7465, 0.3641], ["Ge", 0.7466, 0.4972, 0.3686], ["Ge", 0.125, 0.125, 0.3201], ["Ge", 0.375, 0.375, 0.3201], ["Ge", 0.125, 0.625, 0.3201], ["Ge", 0.375, 0.875, 0.3201], ["Ge", 0.625, 0.125, 0.3201], ["Ge", 0.875, 0.375, 0.3201], ["Ge", 0.625, 0.625, 0.3201], ["Ge", 0.875, 0.875, 0.3201], ["Ge", 0.0, 0.0, 0.2743], ["Ge", 0.25, 0.25, 0.2743], ["Ge", 0.0, 0.5, 0.2743], ["Ge", 0.25, 0.75, 0.2743], ["Ge", 0.5, 0.0, 0.2743], ["Ge", 0.75, 0.25, 0.2743], ["Ge", 0.5, 0.5, 0.2743], ["Ge", 0.75, 0.75, 0.2743], ["Ge", 0.125, 0.375, 0.2286], ["Ge", 0.375, 0.125, 0.2286], ["Ge", 0.125, 0.875, 0.2286], ["Ge", 0.375, 0.625, 0.2286], ["Ge", 0.625, 0.375, 0.2286], ["Ge", 0.875, 0.125, 0.2286], ["Ge", 0.625, 0.875, 0.2286], ["Ge", 0.875, 0.625, 0.2286], ["Ge", 0.0, 0.25, 0.1829], ["Ge", 0.25, 0.0, 0.1829], ["Ge", 0.0, 0.75, 0.1829], ["Ge", 0.25, 0.5, 0.1829], ["Ge", 0.5, 0.25, 0.1829], ["Ge", 0.75, 0.0, 0.1829], ["Ge", 0.5, 0.75, 0.1829], ["Ge", 0.75, 0.5, 0.1829], ["Ge", 0.125, 0.125, 0.1372], ["Ge", 0.375, 0.375, 0.1372], ["Ge", 0.125, 0.625, 0.1372], ["Ge", 0.375, 0.875, 0.1372], ["Ge", 0.625, 0.125, 0.1372], ["Ge", 0.875, 0.375, 0.1372], ["Ge", 0.625, 0.625, 0.1372], ["Ge", 0.875, 0.875, 0.1372], ["Ge", 0.9983, 0.9974, 0.0873], ["Ge", 0.2557, 0.2452, 0.091], ["Ge", 0.0023, 0.4948, 0.0914], ["Ge", 0.2435, 0.7611, 0.092], ["Ge", 0.4992, 0.9974, 0.0904], ["Ge", 0.7511, 0.2477, 0.0892], ["Ge", 0.4982, 0.4961, 0.0929], ["Ge", 0.7547, 0.751, 0.0913], ["Ge", 0.13, 0.3685, 0.0464], ["Ge", 0.3756, 0.1196, 0.042], ["Ge", 0.1243, 0.874, 0.0368], ["Ge", 0.3752, 0.635, 0.0537], ["Ge", 0.6099, 0.3616, 0.0451], ["Ge", 0.8733, 0.122, 0.0397], ["Ge", 0.6305, 0.8766, 0.0458], ["Ge", 0.8774, 0.6203, 0.0459], ["Ge", 0.0218, 0.2363, 0.9975], ["Ge", 0.2342, 0.0234, 0.9914], ["Ge", 0.0266, 0.7043, 0.9952], ["Ge", 0.2535, 0.5127, 0.0106], ["Ge", 0.5186, 0.2136, 0.9925], ["Ge", 0.7335, 0.0046, 0.9942], ["Ge", 0.518, 0.7294, 0.0068], ["Ge", 0.7211, 0.5117, 0.0095], ["O", 0.3054, 0.7465, 0.5062], ["O", 0.4512, 0.8905, 0.748], ["O", 0.3708, 0.3949, 0.4858], ["Zr", 0.6952, 0.4622, 0.6383], ["O", 0.9214, 0.4868, 0.8832], ["O", 0.3865, 0.8339, 0.6657], ["O", 0.433, 0.9526, 0.4861], ["O", 0.0818, 0.617, 0.7103], ["Zr", 0.813, 0.1797, 0.839], ["O", 0.9298, 0.8502, 0.8495], ["O", 0.4722, 0.7658, 0.9551], ["O", 0.2985, 0.9759, 0.9437], ["Zr", 0.0652, 0.209, 0.7241], ["O", 0.104, 0.1147, 0.7773], ["Zr", 0.7752, 0.9432, 0.7607], ["O", 0.7571, 0.8197, 0.5626], ["O", 0.8547, 0.4806, 0.6116], ["O", 0.9834, 0.3016, 0.9483], ["O", 0.5292, 0.5373, 0.5159], ["O", 0.2406, 0.1535, 0.8746], ["O", 0.1543, 0.8416, 0.6832], ["O", 0.3505, 0.3769, 0.8536], ["O", 0.295, 0.9103, 0.5802], ["O", 0.6106, 0.8117, 0.6673], ["O", 0.7865, 0.9216, 0.9512], ["Zr", 0.0373, 0.9496, 0.8161], ["O", 0.8396, 0.7756, 0.7528], ["Zr", 0.9646, 0.0791, 0.5693], ["O", 0.5378, 0.745, 0.862], ["O", 0.1953, 0.4793, 0.7874], ["O", 0.4896, 0.2386, 0.5629], ["Zr", 0.4961, 0.5048, 0.7365], ["O", 0.6183, 0.6156, 0.9861], ["O", 0.6529, 0.1544, 0.8082], ["O", 0.6428, 0.7682, 0.4934], ["O", 0.4259, 0.2049, 0.8], ["O", 0.8754, 0.6909, 0.6749], ["O", 0.3664, 0.5823, 0.8942], ["Zr", 0.0037, 0.784, 0.7118], ["Zr", 0.3109, 0.9951, 0.8785], ["O", 0.429, 0.1045, 0.7195], ["Y", 0.0022, 0.4685, 0.812], ["O", 0.7879, 0.5438, 0.5314], ["O", 0.1869, 0.1678, 0.6735], ["Y", 0.2414, 0.2606, 0.808], ["O", 0.6447, 0.0218, 0.727], ["O", 0.4306, 0.9696, 0.8315], ["O", 0.2286, 0.2926, 0.7366], ["Zr", 0.506, 0.6788, 0.6378], ["O", 0.7137, 0.3051, 0.8719], ["Zr", 0.2065, 0.4768, 0.7213], ["O", 0.6014, 0.6637, 0.7617], ["O", 0.7871, 0.2952, 0.51], ["Zr", 0.7499, 0.456, 0.9041], ["O", 0.3958, 0.3919, 0.7003], ["Zr", 0.514, 0.0595, 0.781], ["O", 0.0814, 0.6918, 0.6192], ["O", 0.1334, 0.5808, 0.8604], ["Zr", 0.4142, 0.8496, 0.5386], ["Zr", 0.6984, 0.9522, 0.5273], ["O", 0.5102, 0.7399, 0.5744], ["O", 0.6756, 0.0266, 0.6434], ["Zr", 0.8992, 0.4087, 0.5491], ["O", 0.0086, 0.368, 0.745], ["Zr", 0.3075, 0.5634, 0.8321], ["O", 0.5314, 0.4929, 0.6083], ["Zr", 0.3766, 0.3996, 0.9174], ["O", 0.3319, 0.6468, 0.6216], ["Y", 0.3192, 0.121, 0.5734], ["O", 0.0591, 0.4415, 0.5896], ["O", 0.599, 0.5683, 0.6858], ["Zr", 0.0081, 0.5494, 0.642], ["Zr", 0.6639, 0.6508, 0.5469], ["O", 0.2913, 0.2924, 0.6108], ["Y", 0.8389, 0.791, 0.904], ["O", 0.4506, 0.2526, 0.9441], ["O", 0.5595, 0.4615, 0.9027], ["O", 0.3413, 0.7197, 0.802], ["O", 0.2574, 0.2031, 0.5133], ["O", 0.7622, 0.0844, 0.5595], ["Zr", 0.6094, 0.1462, 0.5964], ["O", 0.3686, 0.4723, 0.9771], ["O", 0.3389, 0.6058, 0.7221], ["Zr", 0.0865, 0.2278, 0.8991], ["O", 0.1888, 0.3941, 0.9233], ["O", 0.7806, 0.4365, 0.9652], ["Zr", 0.3478, 0.2248, 0.6819], ["O", 0.1745, 0.9235, 0.8549], ["O", 0.9465, 0.2494, 0.5772], ["O", 0.6423, 0.0954, 0.4764], ["O", 0.8481, 0.1878, 0.726], ["O", 0.9952, 0.0179, 0.5103], ["O", 0.0865, 0.8412, 0.7667], ["Zr", 0.7585, 0.6278, 0.7298], ["Y", 0.549, 0.333, 0.825], ["Zr", 0.5163, 0.7834, 0.801], ["O", 0.9057, 0.9863, 0.6192], ["O", 0.6283, 0.111, 0.9754], ["O", 0.1299, 0.117, 0.5881], ["O", 0.4522, 0.1036, 0.6362], ["Y", 0.2872, 0.7928, 0.7357], ["O", 0.9561, 0.1289, 0.8756], ["Y", 0.4107, 0.4092, 0.5662], ["O", 0.7978, 0.4648, 0.6942], ["Zr", 0.8342, 0.0943, 0.6694], ["O", 0.9784, 0.6949, 0.9405], ["O", 0.9753, 0.2016, 0.6601], ["Zr", 0.5328, 0.6454, 0.9118], ["Zr", 0.072, 0.5272, 0.9144], ["O", 0.4556, 0.4998, 0.7991], ["O", 0.1287, 0.1338, 0.9719], ["O", 0.0873, 0.3235, 0.8472], ["O", 0.8656, 0.3154, 0.8074], ["Zr", 0.2346, 0.7877, 0.6268], ["O", 0.6306, 0.3866, 0.7577], ["O", 0.8759, 0.038, 0.7991], ["Zr", 0.5165, 0.9678, 0.6814], ["O", 0.6859, 0.2799, 0.6294], ["O", 0.1147, 0.636, 0.4736], ["O", 0.8301, 0.894, 0.4724], ["Y", 0.7783, 0.8259, 0.6326], ["O", 0.8827, 0.9454, 0.7011], ["O", 0.1193, 0.4176, 0.6673], ["Zr", 0.1021, 0.2807, 0.6189], ["O", 0.8412, 0.5316, 0.773], ["O", 0.6435, 0.9078, 0.8009], ["O", 0.5477, 0.9839, 0.5588], ["O", 0.7199, 0.635, 0.9022], ["O", 0.0047, 0.4358, 0.5003], ["O", 0.1384, 0.5925, 0.9798], ["Zr", 0.8105, 0.3541, 0.7461], ["O", 0.6893, 0.6459, 0.613]]}, "definitions": "The barrier for holes is the channel's valence edge less the insulator's, and that for electrons is the insulator's conduction edge less the channel's. By our own rule, the glass's valence edge passes over one filled level for every 20 anions, which in oxides usually puts it 0.2 to 0.7 eV under the highest, and with nitrogen can put it further. Its conduction edge passes over up to as many empty levels that are spread over fewer than ten atoms.", "run_times": ["r²SCAN and HSE06 on the channel's crystal in our DFT code (8 atoms): 44 s on 16 vCPUs (Intel Xeon).", "melt, quench and vibrations of the glass with PET-MAD, 6 runs (87 atoms): 726 to 2,023 s each on 4 vCPUs (AMD EPYC, Intel Xeon).", "r²SCAN relaxation of the glass in our DFT code, 6 runs (87 atoms): 100 to 357 s each on 16 vCPUs (AMD EPYC, Intel Xeon).", "levels of the glass in our DFT code, once with HSE06 and twice with dielectric-dependent PBE0, 6 runs (87 atoms): 132 to 382 s each on 16 vCPUs (AMD EPYC).", "melt and quench of the insulator on the channel with PET-MAD, 10 runs (220 atoms): 505 to 1,311 s each on 16 vCPUs (AMD EPYC, Intel Xeon).", "r²SCAN relaxation of the stack in our DFT code, 10 runs (220 atoms): 168 to 825 s each on 16 vCPUs (AMD EPYC, Intel Xeon)."]}